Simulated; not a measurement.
{"formula": "SrAg2SnSe4", "space_group": "I222", "property": "Pockels effect", "method": {"name": "r²SCAN perturbation theory for χ⁽²⁾, the Raman tensors and the Born charges, and r²SCAN+rVV10 finite displacements for the vibrations at Γ, in a clamped cell at 0 K and at low optical frequency", "program": "The DFT code, with our own scripts for combining those by Veithen, Gonze and Ghosez's formula", "known_error": "The error of these figures isn't known, since our tests against measurement counted no such run."}, "notes": ["The values leave out spin–orbit coupling.", "The remaining notes are on the crystal's structure and ground state.", "r²SCAN+rVV10 puts Cu's and Ag's filled d levels too high, so such a compound's gap is typically 0.6 to 1.1 eV too narrow, and can close."], "caution": "Some of these results are doubtful; see the notes after them.", "structure": {"cell": {"a": 7.175, "b": 7.374, "c": 8.004}, "sites": [["Ag", "4i", 0, 0, 0.316], ["Sr", "2b", 0.5, 0, 0], ["Sn", "2d", 0, 0.5, 0], ["Se", "8k", 0.2046, 0.2999, 0.1806]], "relaxed_in": "r²SCAN+rVV10", "starting_structure": "a calculated one, made by putting other elements into a structure from the Materials Project or the Crystallography Open Database and relaxing it with the learned potential PET-OMat"}, "values": {"largest_r_pm_per_V": null, "largest_n3r_pm_per_V": null, "largest_n3r_over_the_permittivity_along_the_field_pm_per_V": null}, "ground_state": {"method": "r²SCAN+rVV10", "program": "dft", "energy_above_hull_meV_per_atom": 10, "magnetic_order": "none"}, "notes_on_the_results": {"notes": ["This run failed a check, so its figures are only in these notes, as calculated, and aren't given as values. In r²SCAN+rVV10 the gap is only 0.16 eV, under our limit of 0.3 eV, below which a response of third order may be far off. In r²SCAN+rVV10 the least direct gap is only 0.49 eV, under our limit of 0.7 eV, below which a response of third order depends strongly on the gap, and may not be converged.", "The electrons' response keeps r²SCAN's own gap, which is about 0.2 eV on its k-mesh, though a mesh can miss the band edges. The cell is clamped, as above its acoustic resonances, so the part that a piezoelectric strain adds is left out.", "r in pm/V, with its electrons' and its ions' parts in brackets, and x, y and z along a, b and c: r₄₁ = +3.69 (+1.35, +2.34), r₅₂ = +3.12 (+1.24, +1.89), r₆₃ = +3.06 (+1.01, +2.05), and symmetry gives the rest.", "The largest coefficient for any polarisation of the light and direction of the field is 3.85 pm/V, for light polarised at θ = 51° from z and φ = 53° from x, and a field at θ = 62° from z and φ = 33° from x. The clamped permittivity along that field is 14.8.", "Of that coefficient, taken as positive, the electrons give +1.40 pm/V and the ions +2.45. The ions' largest parts come from the vibrations at 54 cm⁻¹ (+1.22 pm/V, with its kinetic energy 48% on Ag, 22% on Sr, 18% on Se and 13% on Sn), 103 cm⁻¹ (+0.85 pm/V, with 46% on Se, 27% on Ag and 25% on Sn) and 78 cm⁻¹ (+0.71 pm/V, with 69% on Ag and 26% on Se).", "The electrons' refractive index n at low frequency is 2.930 for light polarised along a, 2.806 along b and 2.532 along c. A field E changes the refractive index n by −n³rE/2.", "The product n³r reaches 79.7 pm/V, for light polarised at θ = 61° from z and φ = 45° from x, and a field at θ = 51° from z and φ = 40° from x. There n is 2.778 and r is 3.72 pm/V, of which the electrons give +1.33 pm/V and the ions +2.39. The ions' largest parts come from the vibrations at 54 cm⁻¹ (+0.75 pm/V, with its kinetic energy 48% on Ag, 22% on Sr, 18% on Se and 13% on Sn) and 78 cm⁻¹ (+0.73 pm/V, with 69% on Ag and 26% on Se).", "The ratio of n³r to the clamped permittivity along the field reaches 6.14 pm/V, for light polarised at θ = 90° from z and φ = 43° from x, and a field along c. There n is 2.870, the clamped permittivity is 11.8, and r is 3.05 pm/V, of which the electrons give +1.00 pm/V and the ions +2.05. The ions' largest parts come from the vibrations at 121 cm⁻¹ (+1.17 pm/V, with its kinetic energy 57% on Se, 31% on Sr and 12% on Sn) and 39 cm⁻¹ (+1.02 pm/V, with 69% on Ag and 18% on Se)."]}, "run_times": {"this_property": ["r²SCAN DFPT Raman tensors and χ⁽²⁾ with their ground state (8 atoms, 4×4×4 k-mesh, 7×7×7 k-mesh for the density and further k-points of its own for the field's response): 4.4 min on 16 vCPUs (AMD EPYC).", "r²SCAN+rVV10 finite-difference Γ-point phonons with their ground state (8 atoms, 192 k-points): 1.7 min on 16 vCPUs (AMD EPYC).", "r²SCAN DFPT permittivity and Born charges with their ground state (8 atoms, 192 k-points, further k-points of its own for the field's response): 67 s on 16 vCPUs (AMD EPYC).", "Together these used 1.9 vCPU-hours."]}}